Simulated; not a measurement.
{"material": "GdB₂ on O-terminated diamond(110)", "family": "contacts to diamond", "design": {"semiconductor": "diamond", "face": "(110)", "contact": "GdB2", "termination": "O"}, "name": "GdB₂ on O-terminated diamond(110)", "semiconductor": "diamond", "semiconductor_face": "(110)", "contact": "GdB2", "contact_structure": "relaxed from COD 1510702", "contact_space_group": "P6/mmm", "spin": "none, so any magnetic order is left out", "terminating_element": "O", "segregated_element": null, "method": "Periodic cells of alternating semiconductor and contact, each with two interfaces and its own orientation of the contact, which takes the strain. The learned potential PET-MAD chose each cell's endings and arrangement. Our DFT code then relaxed all but the semiconductor's middle in r²SCAN (PAW, 480 eV). A barrier joins r²SCAN's Fermi level to the bulk's HSE06 band edges through the electrostatic potential in that middle, with spin–orbit coupling in the valence edge. It and the interface energy are means of the cell's two interfaces. The interface energy is against the bulk semiconductor and the strained contact, whose strain energy is the learned potential's, at the chemical potentials given, which are in the middle of any range that is left free, and against the pure element for any added atoms. That with no reservoir has each cell at the potentials that favour it least, of those that the two crystals allow. A relaxation has settled once its forces are under 0.12 eV/Å and the next step promises under 0.03 eV, or once they are under 0.35 eV/Å and two steps have gained under 0.03 eV.", "check_against_measurements": {"summary": "This method failed its comparison with measurements on such contacts. Against published hole barriers of 38 contacts on bare or terminated diamond, it was 0.62 eV off (root mean square), and 0.31 eV too high on average. The difference between two contacts or terminations was 0.66 eV off, which ties with the 0.67 eV of predicting none. Compounds and interface energies are unchecked. That comparison came before terminated faces were made to keep their order, and a rerun of most of those cases was no better. The calculated gap is 5.30 eV, against a measured 5.47 (as quoted by Baumann and Nemanich, Journal of Applied Physics 83, 2072, 1998). So these values are this method's, and aren't known to be a real contact's.", "properties": {}}, "known_limit": "Where our DFT code holds a lanthanide's 4f shell in the core, it uses pslibrary's PAW files with an added f projector. That projector was set by agreement with VASP, so a repeat in VASP isn't wholly independent.", "notes": ["with one cell, the barrier is that of the arrangement found, and another search could give a different one", "the interface energy includes the added atoms' binding, against their own gas or crystal, so it can be negative", "the 4f electrons of Gd are held in the core, as for a trivalent atom", "every interface is clean and at 0 K; the search lets the outer 3 to 4 Å of each crystal mix, which for a reactive metal can take up most or all of the contact, as that may be only 11 Å thick", "the search is short and can miss the lowest arrangement, and the barriers have no image lowering or band bending", "the k-mesh is shifted to leave out the zone's centre, so states at a band's very edge aren't sampled; a negative barrier means that the Fermi level lies in the band, and its size is rough", "VASP supplied the band edges' small steps from the k-mesh to the true extrema, and the spin–orbit shift", "the learned potential was given Y in place of Gd", "each face has one terminating atom for each of its outer atoms, and the search favoured arrangements that keep that layer on it under the contact"], "electron_barrier_eV": 2.4, "hole_barrier_eV": 2.89, "hse06_band_gap_eV": 5.3, "interface_energy_J_per_m2": -4.83, "interface_energy_with_no_reservoir_J_per_m2": -4.83, "values_are": "means over the cells", "cells_without_a_result": 0, "barrier_standard_error_eV": 0.52, "barrier_standard_error_is": "from the 0.52 eV by which such a contact's cells usually scatter", "chemical_potentials_against_the_elements_eV": {"C": 0.0, "Gd": -0.86, "B": -0.43}, "cells": [{"contact_face": "(10-10)", "contact_strains_percent": [6.9, -3.8], "area_angstrom2": 53.8, "formula": "C192B40Gd20O24", "electron_barrier_eV": 2.4, "hole_barrier_eV": 2.89, "interface_energy_J_per_m2": -4.83, "k_mesh": [6, 4, 1], "largest_force_eV_per_angstrom": 0.333, "relaxation_settled": true, "thickest_mixed_layer_angstrom": 0.0, "contact_atoms": 60, "contact_atoms_over_3.6_angstrom_from_the_semiconductors": 44, "structure_from_the_learned_potential": {"lattice_angstrom": [[-5.035, 0.0, 0.0], [-2.518, -10.682, 0.0], [1.891, 4.484, 35.982]], "species": ["B", "B", "B", "B", "B", "B", "B", "B", "Gd", "Gd", "Gd", "Gd", "B", "B", "B", "B", "O", "O", "O", "O", "O", "O", "O", "O", "O", "O", "O", "O", "C", "C", "C", "C", "C", "C", "C", "C", "C", "C", "C", "C", "C", "C", "C", "C", "C", "C", "C", "C", "C", "C", "C", "C", "C", "C", "C", "C", "C", "C", "C", "C", "C", "C", "C", "C", "C", "C", "C", "C", "C", "C", "C", "C", "C", "C", "C", "C", "C", "C", "C", "C", "C", "C", "C", "C", "C", "C", "C", "C", "C", "C", "C", "C", "C", "C", "C", "C", "C", "C", "C", "C", "C", "C", "C", "C", "C", "C", "C", "C", "C", "C", "C", "C", "C", "C", "C", "C", "C", "C", "C", "C", "C", "C", "C", "C", "C", "C", "C", "C", "C", "C", "C", "C", "C", "C", "C", "C", "C", "C", "C", "C", "C", "C", "C", "C", "C", "C", "C", "C", "C", "C", "C", "C", "C", "C", "C", "C", "C", "C", "C", "C", "C", "C", "C", "C", "C", "C", "C", "C", "C", "C", "C", "C", "C", "C", "C", "C", "C", "C", "C", "C", "C", "C", "C", "C", "C", "C", "C", "C", "C", "C", "C", "C", "C", "C", "C", "C", "C", "C", "C", "C", "C", "C", "C", "C", "C", "C", "C", "C", "C", "C", "C", "C", "C", "C", "C", "C", "C", "C", "C", "C", "O", "O", "O", "O", "O", "O", "O", "O", "O", "O", "O", "O", "B", "B", "B", "B", "Gd", "Gd", "Gd", "Gd", "B", "B", "B", "B", "B", "B", "B", "B", "Gd", "Gd", "Gd", "Gd", "B", "B", "B", "B", "B", "B", "B", "B", "Gd", "Gd", "Gd", "Gd", "B", "B", "B", "B", "B", "B", "B", "B", "Gd", "Gd", "Gd", "Gd"], "cartesian_positions_angstrom": [[-5.039, -2.273, -14.221], [-6.296, -7.592, -14.196], [-4.406, -10.272, -14.196], [-3.148, -4.929, -14.181], [-3.97, -3.542, -13.283], [-1.048, -0.973, -13.281], [-2.323, -6.304, -13.269], [-5.252, -8.898, -13.261], [-3.603, -0.951, -12.449], [-2.698, -8.936, -12.414], [-1.447, -3.571, -12.388], [-4.846, -6.268, -12.379], [-1.163, -1.023, -11.366], [-5.141, -8.83, -11.334], [-3.834, -3.47, -11.245], [-2.46, -6.357, -11.239], [-4.969, -4.108, -10.75], [-6.356, -5.732, -10.73], [-2.374, -0.511, -10.734], [-2.445, -7.641, -10.718], [-3.85, -2.192, -10.708], [-3.927, -9.321, -10.687], [-5.109, -0.387, -10.696], [-5.121, -7.554, -10.652], [-1.176, -2.279, -10.647], [-6.22, -9.448, -10.629], [-2.639, -3.948, -10.622], [-3.658, -5.899, -10.596], [-2.487, -0.934, -9.409], [-1.272, -5.295, -9.404], [-5.015, -4.514, -9.41], [-3.777, -1.742, -9.404], [-2.517, -8.051, -9.393], [-3.804, -8.86, -9.386], [-5.034, -0.89, -9.377], [-6.299, -8.901, -9.348], [-1.234, -1.793, -9.355], [-5.06, -8.004, -9.344], [-2.537, -4.453, -9.344], [-3.748, -5.351, -9.338], [-5.024, -3.564, -8.194], [-3.777, -2.678, -8.189], [-6.304, -6.23, -8.183], [-5.028, -10.679, -8.189], [-3.784, -9.805, -8.185], [-2.517, -7.111, -8.18], [-2.519, -10.665, -8.174], [-6.29, -9.814, -8.165], [-1.246, -2.7, -8.172], [-5.047, -7.093, -8.164], [-2.521, -3.539, -8.162], [-3.776, -6.253, -8.15], [-2.514, -0.9, -6.925], [-3.784, -1.775, -6.929], [-5.035, -4.464, -6.928], [-1.27, -5.338, -6.915], [-1.251, -1.784, -6.921], [-5.039, -0.885, -6.912], [-3.784, -8.903, -6.924], [-2.518, -8.023, -6.927], [-5.04, -8.008, -6.911], [-6.291, -8.906, -6.912], [-2.523, -4.444, -6.908], [-3.773, -5.346, -6.905], [-2.517, -0.003, -5.666], [-5.04, -7.124, -5.653], [-1.257, -2.671, -5.665], [-2.523, -10.68, -5.654], [-6.298, -6.233, -5.658], [-3.778, -2.668, -5.669], [-3.781, -9.791, -5.665], [-6.295, -9.797, -5.663], [-5.034, -3.562, -5.675], [-2.52, -7.126, -5.67], [-3.779, -6.235, -5.655], [-2.519, -3.558, -5.657], [-5.04, -8.018, -4.4], [-1.261, -1.783, -4.407], [-3.777, -8.9, -4.407], [-6.299, -8.907, -4.406], [-5.036, -0.896, -4.402], [-2.516, -0.891, -4.407], [-1.258, -5.335, -4.404], [-3.774, -1.781, -4.408], [-5.033, -4.447, -4.408], [-2.518, -8.01, -4.408], [-3.778, -5.341, -4.403], [-2.52, -4.45, -4.403], [0.0, 0.0, -3.147], [-1.259, -2.67, -3.147], [-2.518, -7.121, -3.147], [-3.777, -9.792, -3.147], [-2.518, 0.0, -3.147], [-3.777, -2.67, -3.147], [-5.036, -7.121, -3.147], [-6.294, -9.792, -3.147], [-5.036, -3.561, -3.147], [-6.294, -6.231, -3.147], [-2.518, -3.561, -3.147], [-3.777, -6.231, -3.147], [-6.294, -8.902, -1.888], [-5.036, -0.89, -1.888], [-1.259, -5.341, -1.888], [-2.518, -8.011, -1.888], [-3.777, -8.902, -1.888], [-2.518, -0.89, -1.888], [-3.777, -5.341, -1.888], [-5.036, -8.011, -1.888], [-3.777, -1.78, -1.888], [-5.036, -4.451, -1.888], [-1.259, -1.78, -1.888], [-2.518, -4.451, -1.888], [-5.036, -7.121, -0.629], [-6.294, -9.792, -0.629], [-5.036, -3.561, -0.629], [-6.294, -6.231, -0.629], [-2.518, -7.121, -0.629], [-3.777, -9.792, -0.629], [-2.518, -3.561, -0.629], [-3.777, -6.231, -0.629], [-2.518, 0.0, -0.629], [-3.777, -2.67, -0.629], [0.0, 0.0, -0.629], [-1.259, -2.67, -0.629], [-3.777, -5.341, 0.629], [-5.036, -8.011, 0.629], [-3.777, -1.78, 0.629], [-5.036, -4.451, 0.629], [-6.294, -5.341, 0.629], [-2.518, -8.011, 0.629], [-1.259, -1.78, 0.629], [-2.518, -4.451, 0.629], [-3.777, -8.902, 0.629], [-2.518, -0.89, 0.629], [-6.294, -8.902, 0.629], [-5.036, -0.89, 0.629], [-2.518, -3.561, 1.888], [-3.777, -6.231, 1.888], [-2.518, 0.0, 1.888], [-3.777, -2.67, 1.888], [-5.036, -3.561, 1.888], [-6.294, -6.231, 1.888], [0.0, 0.0, 1.888], [-1.259, -2.67, 1.888], [-2.518, -7.121, 1.888], [-3.777, -9.792, 1.888], [-5.036, -7.121, 1.888], [-6.294, -9.792, 1.888], [-1.259, -1.78, 3.147], [-2.518, -4.451, 3.147], [-3.777, -8.902, 3.147], [-2.518, -0.89, 3.147], [-3.777, -1.78, 3.147], [-5.036, -4.451, 3.147], [-6.294, -8.902, 3.147], [-5.036, -0.89, 3.147], [-1.259, -5.341, 3.147], [-2.518, -8.011, 3.147], [-3.777, -5.341, 3.147], [-5.036, -8.011, 3.147], [-5.031, -3.566, 4.404], [-6.292, -9.789, 4.409], [-6.292, -6.236, 4.401], [-3.778, -9.79, 4.405], [-3.777, -2.67, 4.398], [-5.036, -10.681, 4.407], [-2.517, -3.557, 4.405], [-2.517, -10.678, 4.405], [-3.776, -6.235, 4.406], [-1.253, -2.673, 4.404], [-2.518, -7.124, 4.407], [-5.033, -7.124, 4.409], [-2.512, -0.894, 5.66], [-3.774, -1.779, 5.651], [-5.033, -4.457, 5.659], [-5.037, -0.893, 5.658], [-1.256, -1.788, 5.668], [-1.259, -5.346, 5.659], [-6.296, -8.902, 5.671], [-3.772, -5.344, 5.664], [-2.515, -4.452, 5.659], [-3.771, -8.902, 5.665], [-2.515, -8.007, 5.67], [-5.035, -8.018, 5.666], [-3.771, -2.666, 6.902], [-5.027, -3.563, 6.906], [-2.511, -0.005, 6.914], [-5.036, -0.002, 6.918], [-6.293, -6.23, 6.914], [-3.773, -9.793, 6.916], [-2.515, -7.116, 6.922], [-3.779, -6.236, 6.924], [-1.256, -2.682, 6.925], [-6.293, -9.798, 6.928], [-2.521, -3.565, 6.923], [-5.038, -7.128, 6.929], [-3.781, -1.762, 8.155], [-5.034, -4.477, 8.151], [-2.505, -0.925, 8.164], [-3.778, -8.886, 8.172], [-1.271, -5.318, 8.17], [-2.514, -8.036, 8.169], [-5.034, -0.896, 8.185], [-3.776, -5.336, 8.185], [-6.285, -8.897, 8.194], [-5.04, -8.025, 8.195], [-2.528, -4.454, 8.194], [-1.244, -1.785, 8.193], [-3.802, -2.673, 9.338], [-5.012, -3.571, 9.34], [-6.322, -6.229, 9.349], [-2.494, -0.017, 9.347], [-3.777, -9.799, 9.363], [-2.522, -7.131, 9.364], [-2.519, -10.643, 9.399], [-5.067, -7.081, 9.401], [-6.263, -9.841, 9.398], [-3.775, -6.276, 9.394], [-2.533, -3.507, 9.41], [-1.24, -2.73, 9.406], [-3.897, -2.141, 10.607], [-4.918, -4.1, 10.611], [-6.38, -5.754, 10.649], [-2.434, -0.482, 10.652], [-3.85, -9.268, 10.663], [-2.444, -7.653, 10.666], [-5.108, -0.394, 10.714], [-5.181, -7.53, 10.715], [-6.149, -9.39, 10.711], [-3.711, -5.844, 10.71], [-1.195, -2.303, 10.738], [-2.585, -3.933, 10.746], [-5.093, -1.675, 11.238], [-3.724, -4.564, 11.243], [-6.395, -7.022, 11.348], [-4.936, -9.894, 11.348], [-2.705, -1.77, 12.38], [-1.074, -4.473, 12.384], [-3.952, -7.108, 12.429], [-2.343, -9.811, 12.429], [-6.507, -7.083, 13.269], [-4.82, -9.839, 13.267], [-3.582, -4.504, 13.276], [-5.228, -1.738, 13.275], [-4.405, -3.121, 14.179], [-5.663, -8.462, 14.195], [-1.259, -0.461, 14.209], [-2.518, -5.779, 14.211], [-3.773, -0.452, 15.186], [-3.147, -8.462, 15.195], [-5.041, -5.791, 15.188], [-1.889, -3.12, 15.18], [-1.256, -0.455, 16.103], [-5.664, -8.461, 16.097], [-2.521, -5.785, 16.105], [-4.406, -3.12, 16.1], [-5.347, -1.784, 17.038], [-4.724, -9.798, 17.036], [-6.607, -7.122, 17.038], [-3.466, -4.452, 17.038], [-2.835, -1.785, 17.993], [-7.24, -9.799, 17.989], [-4.093, -7.122, 17.99], [-5.981, -4.449, 17.991], [-5.354, -1.785, 18.948], [-4.717, -9.796, 18.942], [-6.611, -7.125, 18.942], [-3.458, -4.451, 18.947], [-4.409, -3.113, 19.884], [-1.259, -0.447, 19.882], [-5.663, -8.463, 19.874], [-2.516, -5.786, 19.885], [-1.892, -3.119, 20.804], [-3.778, -0.45, 20.804], [-3.142, -8.462, 20.787], [-5.034, -5.784, 20.788]]}, "structure_relaxed_in_r2scan": {"lattice_angstrom": [[-5.035, 0.0, 0.0], [-2.518, -10.682, 0.0], [1.887, 4.521, 36.098]], "species": ["B", "B", "B", "B", "B", "B", "B", "B", "Gd", "Gd", "Gd", "Gd", "B", "B", "B", "B", "O", "O", "O", "O", "O", "O", "O", "O", "O", "O", "O", "O", "C", "C", "C", "C", "C", "C", "C", "C", "C", "C", "C", "C", "C", "C", "C", "C", "C", "C", "C", "C", "C", "C", "C", "C", "C", "C", "C", "C", "C", "C", "C", "C", "C", "C", "C", "C", "C", "C", "C", "C", "C", "C", "C", "C", "C", "C", "C", "C", "C", "C", "C", "C", "C", "C", "C", "C", "C", "C", "C", "C", "C", "C", "C", "C", "C", "C", "C", "C", "C", "C", "C", "C", "C", "C", "C", "C", "C", "C", "C", "C", "C", "C", "C", "C", "C", "C", "C", "C", "C", "C", "C", "C", "C", "C", "C", "C", "C", "C", "C", "C", "C", "C", "C", "C", "C", "C", "C", "C", "C", "C", "C", "C", "C", "C", "C", "C", "C", "C", "C", "C", "C", "C", "C", "C", "C", "C", "C", "C", "C", "C", "C", "C", "C", "C", "C", "C", "C", "C", "C", "C", "C", "C", "C", "C", "C", "C", "C", "C", "C", "C", "C", "C", "C", "C", "C", "C", "C", "C", "C", "C", "C", "C", "C", "C", "C", "C", "C", "C", "C", "C", "C", "C", "C", "C", "C", "C", "C", "C", "C", "C", "C", "C", "C", "C", "C", "C", "C", "C", "C", "C", "C", "C", "O", "O", "O", "O", "O", "O", "O", "O", "O", "O", "O", "O", "B", "B", "B", "B", "Gd", "Gd", "Gd", "Gd", "B", "B", "B", "B", "B", "B", "B", "B", "Gd", "Gd", "Gd", "Gd", "B", "B", "B", "B", "B", "B", "B", "B", "Gd", "Gd", "Gd", "Gd", "B", "B", "B", "B", "B", "B", "B", "B", "Gd", "Gd", "Gd", "Gd"], "cartesian_positions_angstrom": [[-5.045, -2.297, -14.299], [-6.29, -7.617, -14.257], [-4.404, -10.298, -14.262], [-3.145, -4.949, -14.257], [-3.989, -3.58, -13.33], [-1.054, -1.003, -13.332], [-2.301, -6.303, -13.303], [-5.246, -8.929, -13.292], [-3.598, -0.964, -12.519], [-2.701, -8.994, -12.457], [-1.464, -3.616, -12.457], [-4.822, -6.256, -12.429], [-1.165, -1.049, -11.395], [-5.135, -8.871, -11.335], [-3.828, -3.496, -11.256], [-2.46, -6.36, -11.234], [-4.965, -4.117, -10.741], [-6.354, -5.766, -10.689], [-2.379, -0.528, -10.752], [-2.453, -7.659, -10.735], [-3.836, -2.212, -10.718], [-3.913, -9.35, -10.654], [-5.11, -0.406, -10.72], [-5.117, -7.589, -10.681], [-1.18, -2.29, -10.652], [-6.214, -9.476, -10.594], [-2.632, -3.975, -10.617], [-3.663, -5.926, -10.553], [-2.489, -0.935, -9.427], [-1.274, -5.305, -9.393], [-5.022, -4.505, -9.409], [-3.777, -1.755, -9.417], [-2.516, -8.047, -9.4], [-3.805, -8.859, -9.382], [-5.033, -0.892, -9.402], [-6.293, -8.895, -9.35], [-1.234, -1.794, -9.366], [-5.059, -7.999, -9.355], [-2.542, -4.459, -9.342], [-3.754, -5.35, -9.326], [-5.027, -3.558, -8.194], [-3.778, -2.675, -8.191], [-6.302, -6.232, -8.173], [-5.031, -10.671, -8.203], [-3.781, -9.798, -8.186], [-2.518, -7.109, -8.186], [-2.52, -10.664, -8.189], [-6.294, -9.804, -8.168], [-1.248, -2.695, -8.175], [-5.044, -7.092, -8.168], [-2.521, -3.538, -8.162], [-3.776, -6.246, -8.137], [-2.512, -0.896, -6.94], [-3.774, -1.78, -6.93], [-5.032, -4.456, -6.926], [-1.26, -5.334, -6.919], [-1.254, -1.787, -6.925], [-5.035, -0.894, -6.933], [-3.78, -8.909, -6.919], [-2.52, -8.019, -6.93], [-5.039, -8.015, -6.922], [-6.296, -8.91, -6.91], [-2.518, -4.449, -6.913], [-3.775, -5.341, -6.9], [-2.518, -0.006, -5.673], [-5.037, -7.127, -5.66], [-1.257, -2.677, -5.664], [-2.516, -10.689, -5.669], [-6.296, -6.235, -5.668], [-3.776, -2.673, -5.666], [-3.776, -9.804, -5.666], [-6.294, -9.798, -5.659], [-5.032, -3.565, -5.667], [-2.517, -7.128, -5.665], [-3.776, -6.237, -5.655], [-2.519, -3.564, -5.662], [-5.034, -8.015, -4.4], [-1.258, -1.785, -4.408], [-3.777, -8.907, -4.411], [-6.293, -8.905, -4.404], [-5.038, -0.89, -4.405], [-2.514, -0.889, -4.408], [-1.259, -5.344, -4.409], [-3.776, -1.779, -4.409], [-5.035, -4.454, -4.404], [-2.518, -8.016, -4.404], [-3.776, -5.344, -4.404], [-2.518, -4.452, -4.402], [0.0, 0.0, -3.147], [-1.259, -2.67, -3.147], [-2.518, -7.121, -3.147], [-3.777, -9.792, -3.147], [-2.518, 0.0, -3.147], [-3.777, -2.67, -3.147], [-5.036, -7.121, -3.147], [-6.294, -9.792, -3.147], [-5.036, -3.561, -3.147], [-6.294, -6.231, -3.147], [-2.518, -3.561, -3.147], [-3.777, -6.231, -3.147], [-6.294, -8.902, -1.888], [-5.036, -0.89, -1.888], [-1.259, -5.341, -1.888], [-2.518, -8.011, -1.888], [-3.777, -8.902, -1.888], [-2.518, -0.89, -1.888], [-3.777, -5.341, -1.888], [-5.036, -8.011, -1.888], [-3.777, -1.78, -1.888], [-5.036, -4.451, -1.888], [-1.259, -1.78, -1.888], [-2.518, -4.451, -1.888], [-5.036, -7.121, -0.629], [-6.294, -9.792, -0.629], [-5.036, -3.561, -0.629], [-6.294, -6.231, -0.629], [-2.518, -7.121, -0.629], [-3.777, -9.792, -0.629], [-2.518, -3.561, -0.629], [-3.777, -6.231, -0.629], [-2.518, 0.0, -0.629], [-3.777, -2.67, -0.629], [0.0, 0.0, -0.629], [-1.259, -2.67, -0.629], [-3.777, -5.341, 0.629], [-5.036, -8.011, 0.629], [-3.777, -1.78, 0.629], [-5.036, -4.451, 0.629], [-6.294, -5.341, 0.629], [-2.518, -8.011, 0.629], [-1.259, -1.78, 0.629], [-2.518, -4.451, 0.629], [-3.777, -8.902, 0.629], [-2.518, -0.89, 0.629], [-6.294, -8.902, 0.629], [-5.036, -0.89, 0.629], [-2.518, -3.561, 1.888], [-3.777, -6.231, 1.888], [-2.518, 0.0, 1.888], [-3.777, -2.67, 1.888], [-5.036, -3.561, 1.888], [-6.294, -6.231, 1.888], [0.0, 0.0, 1.888], [-1.259, -2.67, 1.888], [-2.518, -7.121, 1.888], [-3.777, -9.792, 1.888], [-5.036, -7.121, 1.888], [-6.294, -9.792, 1.888], [-1.259, -1.78, 3.147], [-2.518, -4.451, 3.147], [-3.777, -8.902, 3.147], [-2.518, -0.89, 3.147], [-3.777, -1.78, 3.147], [-5.036, -4.451, 3.147], [-6.294, -8.902, 3.147], [-5.036, -0.89, 3.147], [-1.259, -5.341, 3.147], [-2.518, -8.011, 3.147], [-3.777, -5.341, 3.147], [-5.036, -8.011, 3.147], [-5.035, -3.566, 4.402], [-6.294, -9.794, 4.405], [-6.295, -6.233, 4.4], [-3.776, -9.793, 4.4], [-3.779, -2.673, 4.396], [-5.034, -10.682, 4.405], [-2.52, -3.562, 4.405], [-2.518, -10.684, 4.409], [-3.777, -6.238, 4.405], [-1.258, -2.678, 4.401], [-2.516, -7.126, 4.404], [-5.039, -7.127, 4.411], [-2.519, -0.89, 5.662], [-3.778, -1.782, 5.651], [-5.038, -4.453, 5.658], [-5.038, -0.894, 5.667], [-1.262, -1.785, 5.66], [-1.262, -5.342, 5.657], [-6.296, -8.902, 5.662], [-3.778, -5.341, 5.659], [-2.52, -4.452, 5.664], [-3.778, -8.908, 5.662], [-2.521, -8.014, 5.664], [-5.036, -8.017, 5.671], [-3.779, -2.666, 6.903], [-5.036, -3.554, 6.899], [-2.518, 0.003, 6.916], [-5.036, 0.008, 6.921], [-6.3, -6.226, 6.919], [-3.779, -9.79, 6.923], [-2.521, -7.115, 6.913], [-3.778, -6.227, 6.926], [-1.259, -2.674, 6.92], [-6.293, -9.788, 6.926], [-2.522, -3.551, 6.915], [-5.037, -7.113, 6.925], [-3.78, -1.756, 8.141], [-5.036, -4.458, 8.142], [-2.512, -0.909, 8.163], [-3.781, -8.874, 8.17], [-1.269, -5.308, 8.164], [-2.518, -8.015, 8.17], [-5.037, -0.891, 8.18], [-3.782, -5.328, 8.185], [-6.293, -8.886, 8.187], [-5.046, -8.01, 8.188], [-2.529, -4.445, 8.178], [-1.255, -1.772, 8.177], [-3.8, -2.66, 9.325], [-5.012, -3.554, 9.328], [-6.32, -6.209, 9.353], [-2.495, -0.009, 9.352], [-3.778, -9.792, 9.362], [-2.52, -7.108, 9.369], [-2.521, -10.646, 9.402], [-5.066, -7.069, 9.397], [-6.268, -9.831, 9.391], [-3.778, -6.254, 9.405], [-2.535, -3.51, 9.396], [-1.246, -2.71, 9.393], [-3.893, -2.125, 10.575], [-4.922, -4.084, 10.581], [-6.375, -5.75, 10.656], [-2.439, -0.461, 10.658], [-3.854, -9.258, 10.641], [-2.442, -7.637, 10.653], [-5.1, -0.385, 10.72], [-5.174, -7.509, 10.7], [-6.156, -9.387, 10.691], [-3.72, -5.829, 10.72], [-1.197, -2.284, 10.707], [-2.586, -3.928, 10.713], [-5.093, -1.675, 11.238], [-3.724, -4.539, 11.241], [-6.393, -7.011, 11.36], [-4.937, -9.88, 11.355], [-2.73, -1.786, 12.434], [-1.052, -4.426, 12.436], [-3.958, -7.117, 12.483], [-2.338, -9.771, 12.477], [-6.503, -7.067, 13.303], [-4.829, -9.823, 13.3], [-3.564, -4.468, 13.307], [-5.251, -1.743, 13.305], [-4.408, -3.105, 14.248], [-5.667, -8.445, 14.252], [-1.267, -0.445, 14.266], [-2.512, -5.764, 14.27], [-3.78, -0.439, 15.23], [-3.149, -8.446, 15.212], [-5.035, -5.769, 15.232], [-1.89, -3.104, 15.2], [-1.262, -0.44, 16.138], [-5.667, -8.445, 16.125], [-2.517, -5.769, 16.139], [-4.408, -3.105, 16.13], [-5.354, -1.77, 17.08], [-4.723, -9.784, 17.077], [-6.612, -7.107, 17.076], [-3.46, -4.438, 17.08], [-2.835, -1.771, 18.047], [-7.242, -9.783, 18.039], [-4.092, -7.109, 18.04], [-5.979, -4.438, 18.048], [-5.351, -1.772, 19.012], [-4.727, -9.783, 19.003], [-6.608, -7.11, 19.006], [-3.461, -4.436, 19.013], [-4.407, -3.101, 19.956], [-1.261, -0.434, 19.957], [-5.669, -8.451, 19.939], [-2.518, -5.772, 19.96], [-1.888, -3.103, 20.873], [-3.78, -0.44, 20.888], [-3.151, -8.453, 20.842], [-5.035, -5.768, 20.875]]}}], "run_times": ["structure search with the learned potential PET-MAD (276 atoms): 1,865 s on 16 vCPUs (AMD EPYC).", "r²SCAN relaxation in our DFT code (276 atoms): 1,312 s on 16 vCPUs (AMD EPYC).", "r²SCAN single point in our DFT code (276 atoms): 1,154 s on 16 vCPUs (AMD EPYC)."]}